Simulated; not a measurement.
{"series": "the reactions of one O vacancy (at O263, a vacancy of O) in a stack of SiO₂ on the polar faces of Al₀.₂₅Ga₀.₇₅N, by the reagent", "what_changes": "the reagent", "about": "These values are gathered from the members' own records, and the series may have further members that aren't given here. A pair of members is compared in the methods that have both. The methods disagree on it if two put it in opposite orders, each by more than any stated margin, and it's otherwise too close to tell if one is within that margin. Signs are counted likewise. A percentage is null where the mean size is within the margin. Agreement between methods doesn't show that they're right.", "quantities": [{"quantity": "the barrier from the start, in eV", "methods_and_checks": [{"for": ["H that leaves"], "about": "Plane-wave PAW DFT, with waves that fade out about a cutoff of 510 eV and end at 561, the one k-point (¼, ¼, ¼) and 0.01 eV of Gaussian smearing. A learned potential proposed each route, and r²SCAN and HSE06 each relaxed its ends and its elastic band, unless a member's note says otherwise. The other hybrids are single points on HSE06's path, and the other functionals on r²SCAN's. Each member has its own lowest route, so the partner atoms can differ, as well as what the series changes. A route has a start and an end. Each is this route's own local minimum, with the reactants or the products side by side, and their lowest form can lie well under it. Against 10 measured activation energies of H₂'s reaction with dangling bonds and of the H's loss, with zero-point terms, HSE06 was 0.35 eV off on average (16% of their size). That missed our marks, but beat predicting no change between like cases. The others' mean misses were: HISS 0.36 eV (17%), r²SCAN 0.39 eV (18%). At the Si and Ge of a channel, its barriers counted from H₂ in the gas were on average 0.33 eV too low (21%), and its energies to free an H atom 0.48 eV too high (18%). Some of the measured barriers count from H₂ dissolved in the oxide, which could move that first error by 0.1 eV (6%) either way. Those are all in Si, SiGe, SiC or SiO₂, and no other material's, passivant's or step's energy was checked."}, {"for": ["H₂", "H₂O", "an H atom"], "about": "Plane-wave PAW DFT, with waves that fade out about a cutoff of 510 eV and end at 561, the one k-point (¼, ¼, ¼) and 0.01 eV of Gaussian smearing. A learned potential proposed each route, and r²SCAN and HSE06 each relaxed its ends and its elastic band, unless a member's note says otherwise. The other hybrids are single points on HSE06's path, and the other functionals on r²SCAN's. Each member has its own lowest route, so the partner atoms can differ, as well as what the series changes. A route has a start and an end. Each is this route's own local minimum, with the reactants or the products side by side, and their lowest form can lie well under it. A site alone was relaxed once from the clean stack's structure, with no search for lower forms. Against 10 measured activation energies of H₂'s reaction with dangling bonds and of the H's loss, with zero-point terms, HSE06 was 0.35 eV off on average (16% of their size). That missed our marks, but beat predicting no change between like cases. The others' mean misses were: HISS 0.36 eV (17%), r²SCAN 0.39 eV (18%). At the Si and Ge of a channel, its barriers counted from H₂ in the gas were on average 0.33 eV too low (21%), and its energies to free an H atom 0.48 eV too high (18%). Some of the measured barriers count from H₂ dissolved in the oxide, which could move that first error by 0.1 eV (6%) either way. Those are all in Si, SiGe, SiC or SiO₂, and no other material's, passivant's or step's energy was checked."}], "members": [{"member": "H that leaves", "note": "The step is Si–H–Si → Si–Si + H on a nearby anion, in a cell of charge +1. The two paths differ in whether Ga137–O151 changes, so some of the functionals' spread may come from that.", "HSE06": 1.9, "HISS": 2.14, "r²SCAN": 1.9}, {"member": "H₂", "note": "The step is Si–Si + H₂ → Si–H + H–Si. In HSE06 the program warned that an end may lie above its minimum, which would make the barrier from it too low.", "HSE06": 0.61, "HISS": 0.64, "r²SCAN": 0.56, "r²SCAN+rVV10": 0.56, "RPBE": 0.68}, {"member": "H₂O", "note": "The step is Si–Si + H₂O → Si–OH + H–Si. In HSE06 the molecule starts bonded to Ga137, 1.25 eV under the separated parts, so the barrier from the start includes freeing it from there. In HSE06 and r²SCAN an atom over 5 Å away moves by over 0.4 Å between the ends, so the energies may include a change in the stack itself. In HSE06 the path passes a well of at least 0.36 eV, so it is more than one step, and only one of its tops was climbed.", "HSE06": 3.48, "HISS": 3.71, "r²SCAN": 3.4, "r²SCAN+rVV10": 3.39, "RPBE": 3.05}, {"member": "an H atom", "note": "The step is Si–Si + a free H atom → Si• + H–Si, or a bridge of H. The two paths differ in whether Ga150–O243 changes, so some of the functionals' spread may come from that.", "HSE06": 0.21, "HISS": 0.23, "LC-ωPBE": 0.23, "r²SCAN": 0.16, "r²SCAN+rVV10": 0.17, "RPBE": 0.27}], "agreement": {"margin": 0.05, "all methods": {"on_each_member's_sign": {"agree": 4, "disagree": 0}, "on_each_pair's_order": {"agree": 6, "disagree": 0}}, "HISS against HSE06": {"on_each_member's_sign": {"agree": 4, "disagree": 0}, "on_each_pair's_order": {"agree": 6, "disagree": 0}, "mean_difference": 0.13, "mean_absolute_difference_as_percent_of_the_mean_size": 8.4, "mean_absolute_difference_in_changes_between_members_as_percent_of_their_mean_size": 7.7}, "r²SCAN against HSE06": {"on_each_member's_sign": {"agree": 4, "disagree": 0}, "on_each_pair's_order": {"agree": 6, "disagree": 0}, "mean_difference": -0.045, "mean_absolute_difference_as_percent_of_the_mean_size": 2.9, "mean_absolute_difference_in_changes_between_members_as_percent_of_their_mean_size": 2.2}, "r²SCAN+rVV10 against HSE06": {"on_each_member's_sign": {"agree": 3, "disagree": 0}, "on_each_pair's_order": {"agree": 3, "disagree": 0}, "mean_difference": -0.06, "mean_absolute_difference_as_percent_of_the_mean_size": 4.2, "mean_absolute_difference_in_changes_between_members_as_percent_of_their_mean_size": 1.5}, "RPBE against HSE06": {"on_each_member's_sign": {"agree": 3, "disagree": 0}, "on_each_pair's_order": {"agree": 3, "disagree": 0}, "mean_difference": -0.1, "mean_absolute_difference_as_percent_of_the_mean_size": 13.0, "mean_absolute_difference_in_changes_between_members_as_percent_of_their_mean_size": 15.3}}}, {"quantity": "the reverse barrier, in eV", "methods_and_checks": [{"for": ["H that leaves"], "about": "Plane-wave PAW DFT, with waves that fade out about a cutoff of 510 eV and end at 561, the one k-point (¼, ¼, ¼) and 0.01 eV of Gaussian smearing. A learned potential proposed each route, and r²SCAN and HSE06 each relaxed its ends and its elastic band, unless a member's note says otherwise. The other hybrids are single points on HSE06's path, and the other functionals on r²SCAN's. Each member has its own lowest route, so the partner atoms can differ, as well as what the series changes. A route has a start and an end. Each is this route's own local minimum, with the reactants or the products side by side, and their lowest form can lie well under it. Against 10 measured activation energies of H₂'s reaction with dangling bonds and of the H's loss, with zero-point terms, HSE06 was 0.35 eV off on average (16% of their size). That missed our marks, but beat predicting no change between like cases. The others' mean misses were: HISS 0.36 eV (17%), r²SCAN 0.39 eV (18%). At the Si and Ge of a channel, its barriers counted from H₂ in the gas were on average 0.33 eV too low (21%), and its energies to free an H atom 0.48 eV too high (18%). Some of the measured barriers count from H₂ dissolved in the oxide, which could move that first error by 0.1 eV (6%) either way. Those are all in Si, SiGe, SiC or SiO₂, and no other material's, passivant's or step's energy was checked."}, {"for": ["H₂", "H₂O", "an H atom"], "about": "Plane-wave PAW DFT, with waves that fade out about a cutoff of 510 eV and end at 561, the one k-point (¼, ¼, ¼) and 0.01 eV of Gaussian smearing. A learned potential proposed each route, and r²SCAN and HSE06 each relaxed its ends and its elastic band, unless a member's note says otherwise. The other hybrids are single points on HSE06's path, and the other functionals on r²SCAN's. Each member has its own lowest route, so the partner atoms can differ, as well as what the series changes. A route has a start and an end. Each is this route's own local minimum, with the reactants or the products side by side, and their lowest form can lie well under it. A site alone was relaxed once from the clean stack's structure, with no search for lower forms. Against 10 measured activation energies of H₂'s reaction with dangling bonds and of the H's loss, with zero-point terms, HSE06 was 0.35 eV off on average (16% of their size). That missed our marks, but beat predicting no change between like cases. The others' mean misses were: HISS 0.36 eV (17%), r²SCAN 0.39 eV (18%). At the Si and Ge of a channel, its barriers counted from H₂ in the gas were on average 0.33 eV too low (21%), and its energies to free an H atom 0.48 eV too high (18%). Some of the measured barriers count from H₂ dissolved in the oxide, which could move that first error by 0.1 eV (6%) either way. Those are all in Si, SiGe, SiC or SiO₂, and no other material's, passivant's or step's energy was checked."}], "members": [{"member": "H that leaves", "note": "The step is Si–H–Si → Si–Si + H on a nearby anion, in a cell of charge +1. The two paths differ in whether Ga137–O151 changes, so some of the functionals' spread may come from that.", "HSE06": 1.56, "HISS": 1.68, "r²SCAN": 1.46}, {"member": "H₂", "note": "The step is Si–Si + H₂ → Si–H + H–Si. In HSE06 the program warned that an end may lie above its minimum, which would make the barrier from it too low.", "HSE06": 1.93, "HISS": 2.18, "r²SCAN": 1.85, "r²SCAN+rVV10": 1.84, "RPBE": 1.56}, {"member": "H₂O", "note": "The step is Si–Si + H₂O → Si–OH + H–Si. In HSE06 the molecule starts bonded to Ga137, 1.25 eV under the separated parts, so the barrier from the start includes freeing it from there. In HSE06 and r²SCAN an atom over 5 Å away moves by over 0.4 Å between the ends, so the energies may include a change in the stack itself. In HSE06 the path passes a well of at least 0.36 eV, so it is more than one step, and only one of its tops was climbed.", "HSE06": 2.8, "HISS": 3.01, "r²SCAN": 2.81, "r²SCAN+rVV10": 2.77, "RPBE": 2.53}, {"member": "an H atom", "note": "The step is Si–Si + a free H atom → Si• + H–Si, or a bridge of H. The two paths differ in whether Ga150–O243 changes, so some of the functionals' spread may come from that.", "HSE06": 0.81, "HISS": 0.82, "LC-ωPBE": 0.8, "r²SCAN": 0.84, "r²SCAN+rVV10": 0.83, "RPBE": 0.96}], "agreement": {"margin": 0.05, "all methods": {"on_each_member's_sign": {"agree": 4, "disagree": 0}, "on_each_pair's_order": {"agree": 6, "disagree": 0}}, "HISS against HSE06": {"on_each_member's_sign": {"agree": 4, "disagree": 0}, "on_each_pair's_order": {"agree": 6, "disagree": 0}, "mean_difference": 0.147, "mean_absolute_difference_as_percent_of_the_mean_size": 8.3, "mean_absolute_difference_in_changes_between_members_as_percent_of_their_mean_size": 12.8}, "r²SCAN against HSE06": {"on_each_member's_sign": {"agree": 4, "disagree": 0}, "on_each_pair's_order": {"agree": 6, "disagree": 0}, "mean_difference": -0.035, "mean_absolute_difference_as_percent_of_the_mean_size": 3.1, "mean_absolute_difference_in_changes_between_members_as_percent_of_their_mean_size": 7.6}, "r²SCAN+rVV10 against HSE06": {"on_each_member's_sign": {"agree": 3, "disagree": 0}, "on_each_pair's_order": {"agree": 3, "disagree": 0}, "mean_difference": -0.0333, "mean_absolute_difference_as_percent_of_the_mean_size": 2.5, "mean_absolute_difference_in_changes_between_members_as_percent_of_their_mean_size": 5.5}, "RPBE against HSE06": {"on_each_member's_sign": {"agree": 3, "disagree": 0}, "on_each_pair's_order": {"agree": 3, "disagree": 0}, "mean_difference": -0.163, "mean_absolute_difference_as_percent_of_the_mean_size": 14.3, "mean_absolute_difference_in_changes_between_members_as_percent_of_their_mean_size": 26.1}}}, {"quantity": "the reaction energy, in eV", "methods_and_checks": [{"for": ["H that leaves"], "about": "Plane-wave PAW DFT, with waves that fade out about a cutoff of 510 eV and end at 561, the one k-point (¼, ¼, ¼) and 0.01 eV of Gaussian smearing. A learned potential proposed each route, and r²SCAN and HSE06 each relaxed its ends and its elastic band, unless a member's note says otherwise. The other hybrids are single points on HSE06's path, and the other functionals on r²SCAN's. Each member has its own lowest route, so the partner atoms can differ, as well as what the series changes. A route has a start and an end. Each is this route's own local minimum, with the reactants or the products side by side, and their lowest form can lie well under it. Against 10 measured activation energies of H₂'s reaction with dangling bonds and of the H's loss, with zero-point terms, HSE06 was 0.35 eV off on average (16% of their size). That missed our marks, but beat predicting no change between like cases. The others' mean misses were: HISS 0.36 eV (17%), r²SCAN 0.39 eV (18%). At the Si and Ge of a channel, its barriers counted from H₂ in the gas were on average 0.33 eV too low (21%), and its energies to free an H atom 0.48 eV too high (18%). Some of the measured barriers count from H₂ dissolved in the oxide, which could move that first error by 0.1 eV (6%) either way. Those are all in Si, SiGe, SiC or SiO₂, and no other material's, passivant's or step's energy was checked."}, {"for": ["H₂", "H₂O", "an H atom"], "about": "Plane-wave PAW DFT, with waves that fade out about a cutoff of 510 eV and end at 561, the one k-point (¼, ¼, ¼) and 0.01 eV of Gaussian smearing. A learned potential proposed each route, and r²SCAN and HSE06 each relaxed its ends and its elastic band, unless a member's note says otherwise. The other hybrids are single points on HSE06's path, and the other functionals on r²SCAN's. Each member has its own lowest route, so the partner atoms can differ, as well as what the series changes. A route has a start and an end. Each is this route's own local minimum, with the reactants or the products side by side, and their lowest form can lie well under it. A site alone was relaxed once from the clean stack's structure, with no search for lower forms. Against 10 measured activation energies of H₂'s reaction with dangling bonds and of the H's loss, with zero-point terms, HSE06 was 0.35 eV off on average (16% of their size). That missed our marks, but beat predicting no change between like cases. The others' mean misses were: HISS 0.36 eV (17%), r²SCAN 0.39 eV (18%). At the Si and Ge of a channel, its barriers counted from H₂ in the gas were on average 0.33 eV too low (21%), and its energies to free an H atom 0.48 eV too high (18%). Some of the measured barriers count from H₂ dissolved in the oxide, which could move that first error by 0.1 eV (6%) either way. Those are all in Si, SiGe, SiC or SiO₂, and no other material's, passivant's or step's energy was checked."}], "members": [{"member": "H that leaves", "note": "The step is Si–H–Si → Si–Si + H on a nearby anion, in a cell of charge +1. The two paths differ in whether Ga137–O151 changes, so some of the functionals' spread may come from that.", "HSE06": 0.34, "HISS": 0.46, "r²SCAN": 0.44}, {"member": "H₂", "note": "The step is Si–Si + H₂ → Si–H + H–Si. In HSE06 the program warned that an end may lie above its minimum, which would make the barrier from it too low.", "HSE06": -1.32, "HISS": -1.54, "r²SCAN": -1.3, "r²SCAN+rVV10": -1.28, "RPBE": -0.88}, {"member": "H₂O", "note": "The step is Si–Si + H₂O → Si–OH + H–Si. In HSE06 the molecule starts bonded to Ga137, 1.25 eV under the separated parts, so the barrier from the start includes freeing it from there. In HSE06 and r²SCAN an atom over 5 Å away moves by over 0.4 Å between the ends, so the energies may include a change in the stack itself. In HSE06 the path passes a well of at least 0.36 eV, so it is more than one step, and only one of its tops was climbed.", "HSE06": 0.69, "HISS": 0.7, "r²SCAN": 0.59, "r²SCAN+rVV10": 0.62, "RPBE": 0.52}, {"member": "an H atom", "note": "The step is Si–Si + a free H atom → Si• + H–Si, or a bridge of H. The two paths differ in whether Ga150–O243 changes, so some of the functionals' spread may come from that.", "HSE06": -0.61, "HISS": -0.58, "LC-ωPBE": -0.57, "r²SCAN": -0.69, "r²SCAN+rVV10": -0.66, "RPBE": -0.69}], "agreement": {"margin": 0.05, "all methods": {"on_each_member's_sign": {"agree": 4, "disagree": 0}, "on_each_pair's_order": {"agree": 6, "disagree": 0}}, "HISS against HSE06": {"on_each_member's_sign": {"agree": 4, "disagree": 0}, "on_each_pair's_order": {"agree": 6, "disagree": 0}, "mean_difference": -0.015, "mean_absolute_difference_as_percent_of_the_mean_size": 12.8, "mean_absolute_difference_in_changes_between_members_as_percent_of_their_mean_size": 14.9}, "r²SCAN against HSE06": {"on_each_member's_sign": {"agree": 4, "disagree": 0}, "on_each_pair's_order": {"agree": 6, "disagree": 0}, "mean_difference": -0.015, "mean_absolute_difference_as_percent_of_the_mean_size": 10.1, "mean_absolute_difference_in_changes_between_members_as_percent_of_their_mean_size": 10.0}, "r²SCAN+rVV10 against HSE06": {"on_each_member's_sign": {"agree": 3, "disagree": 0}, "on_each_pair's_order": {"agree": 3, "disagree": 0}, "mean_difference": -0.0267, "mean_absolute_difference_as_percent_of_the_mean_size": 6.1, "mean_absolute_difference_in_changes_between_members_as_percent_of_their_mean_size": 5.5}, "RPBE against HSE06": {"on_each_member's_sign": {"agree": 3, "disagree": 0}, "on_each_pair's_order": {"agree": 3, "disagree": 0}, "mean_difference": 0.0633, "mean_absolute_difference_as_percent_of_the_mean_size": 26.3, "mean_absolute_difference_in_changes_between_members_as_percent_of_their_mean_size": 30.3}}}, {"quantity": "the top's height over the separated reactants, with the site neutral, any molecule in the gas and any carrier at the band edge of Al₀.₂₅Ga₀.₇₅N, in eV", "methods_and_checks": ["Plane-wave PAW DFT, with waves that fade out about a cutoff of 510 eV and end at 561, the one k-point (¼, ¼, ¼) and 0.01 eV of Gaussian smearing. A learned potential proposed each route, and r²SCAN and HSE06 each relaxed its ends and its elastic band, unless a member's note says otherwise. The other hybrids are single points on HSE06's path, and the other functionals on r²SCAN's. Each member has its own lowest route, so the partner atoms can differ, as well as what the series changes. A route has a start and an end. Each is this route's own local minimum, with the reactants or the products side by side, and their lowest form can lie well under it. A site alone was relaxed once from the clean stack's structure, with no search for lower forms. Against 10 measured activation energies of H₂'s reaction with dangling bonds and of the H's loss, with zero-point terms, HSE06 was 0.35 eV off on average (16% of their size). That missed our marks, but beat predicting no change between like cases. The others' mean misses were: HISS 0.36 eV (17%), r²SCAN 0.39 eV (18%). At the Si and Ge of a channel, its barriers counted from H₂ in the gas were on average 0.33 eV too low (21%), and its energies to free an H atom 0.48 eV too high (18%). Some of the measured barriers count from H₂ dissolved in the oxide, which could move that first error by 0.1 eV (6%) either way. Those are all in Si, SiGe, SiC or SiO₂, and no other material's, passivant's or step's energy was checked."], "members": [{"member": "H₂", "note": "The step is Si–Si + H₂ → Si–H + H–Si. In HSE06 the program warned that an end may lie above its minimum, which would make the barrier from it too low.", "HSE06": 1.37, "HISS": 1.45, "r²SCAN": 1.22, "r²SCAN+rVV10": 1.12, "RPBE": 1.54}, {"member": "H₂O", "note": "The step is Si–Si + H₂O → Si–OH + H–Si. In HSE06 the molecule starts bonded to Ga137, 1.25 eV under the separated parts, so the barrier from the start includes freeing it from there. In HSE06 and r²SCAN an atom over 5 Å away moves by over 0.4 Å between the ends, so the energies may include a change in the stack itself. In HSE06 the path passes a well of at least 0.36 eV, so it is more than one step, and only one of its tops was climbed.", "HSE06": 2.23, "HISS": 2.29, "r²SCAN": 1.94, "r²SCAN+rVV10": 1.71, "RPBE": 2.47}, {"member": "an H atom", "note": "The step is Si–Si + a free H atom → Si• + H–Si, or a bridge of H. The two paths differ in whether Ga150–O243 changes, so some of the functionals' spread may come from that.", "HSE06": 0.27, "HISS": 0.28, "LC-ωPBE": 0.29, "r²SCAN": 0.09, "r²SCAN+rVV10": 0.02, "RPBE": 0.43}], "agreement": {"margin": 0.05, "all methods": {"on_each_member's_sign": {"agree": 2, "disagree": 0, "too_close_to_tell": 1}, "on_each_pair's_order": {"agree": 3, "disagree": 0}}, "HISS against HSE06": {"on_each_member's_sign": {"agree": 3, "disagree": 0}, "on_each_pair's_order": {"agree": 3, "disagree": 0}, "mean_difference": 0.05, "mean_absolute_difference_as_percent_of_the_mean_size": 3.9, "mean_absolute_difference_in_changes_between_members_as_percent_of_their_mean_size": 3.6}, "r²SCAN against HSE06": {"on_each_member's_sign": {"agree": 3, "disagree": 0}, "on_each_pair's_order": {"agree": 3, "disagree": 0}, "mean_difference": -0.207, "mean_absolute_difference_as_percent_of_the_mean_size": 16.0, "mean_absolute_difference_in_changes_between_members_as_percent_of_their_mean_size": 7.1}, "r²SCAN+rVV10 against HSE06": {"on_each_member's_sign": {"agree": 2, "disagree": 0, "too_close_to_tell": 1}, "on_each_pair's_order": {"agree": 3, "disagree": 0}, "mean_difference": -0.34, "mean_absolute_difference_as_percent_of_the_mean_size": 26.4, "mean_absolute_difference_in_changes_between_members_as_percent_of_their_mean_size": 13.8}, "RPBE against HSE06": {"on_each_member's_sign": {"agree": 3, "disagree": 0}, "on_each_pair's_order": {"agree": 3, "disagree": 0}, "mean_difference": 0.19, "mean_absolute_difference_as_percent_of_the_mean_size": 14.7, "mean_absolute_difference_in_changes_between_members_as_percent_of_their_mean_size": 4.1}}}]}